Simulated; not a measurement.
{"formula": "SrAu3Sn3", "space_group": "Pmmn", "property": "relaxed structure and formation energy", "method": {"name": "r²SCAN", "program": "dft", "known_error": "On alloys and other crystals with few anions or none in our tests, it missed measured formation enthalpies by 0.05 eV per atom and volumes by 1.5% on average. Its competing phases and elements may have used any of our builds. Put on one zero, their energies agreed within 0.13 meV per atom in nine of ten, but about one magnetic run in fifty ended in another state."}, "notes": ["A learned potential took the relaxation's first steps, and DFT finished it. No distortion of lower symmetry was looked for, except any that an order of spins or orbitals brings, so the crystal may be unstable against one.", "The values with spin–orbit coupling rest on a further run, with no atom moved. All the others leave it out.", "The hull is built from a list of measured and predicted phases of these elements, in the same method. Most of those were relaxed by a learned potential and then loosely by DFT, which in a few left the potential's cell as it was.", "In our tests the cohesive energies of 22 transition metals missed by 0.4 eV per atom on average, and a compound carries its elements' errors in proportion.", "The states at the Fermi level are averaged over about 0.1 eV.", "A label such as Au1 counts that element's sites, in the structure's order.", "The formation energy is relative to fcc Sr (ferromagnetic in r²SCAN, unlike the real metal; the moments lower that metal by about 8 meV per Sr atom), fcc Au and grey Sn.", "Our list of phases has no other structure of this formula, so none was compared.", "r²SCAN puts grey tin, the reference for Sn, about 0.1 eV per atom too far below white tin, the metal (against the real difference in Mehl et al., arXiv:2010.07168). So a metal's formation energy can be about 0.1 eV too high for each Sn atom, as our fit to measured intermetallics also finds, with a wide scatter. That changes its energy above the hull only where elemental Sn is a competing phase."], "structure": {"origin_choice": 2, "cell": {"a": 4.725, "b": 7.505, "c": 9.514}, "sites": [["Sr", "2a", 0.25, 0.25, 0.2177], ["Au", "2b", 0.25, 0.75, 0.4205], ["Au", "4e", 0.25, 0.0314, 0.9127], ["Sn", "2b", 0.25, 0.75, 0.1133], ["Sn", "4e", 0.25, 0.0412, 0.6205]], "relaxed_in": "r²SCAN", "before_relaxation": {"source": "a calculated one from the Open Quantum Materials Database", "space_group": "Pmmn", "origin_choice": 2, "cell": {"a": 4.693, "b": 7.768, "c": 9.445}, "sites": [["Sr", "2a", 0.25, 0.25, 0.2185], ["Au", "2b", 0.25, 0.75, 0.43], ["Au", "4e", 0.25, 0.0259, 0.9114], ["Sn", "2b", 0.25, 0.75, 0.1178], ["Sn", "4e", 0.25, 0.0434, 0.6189]]}}, "values": {"formation_energy_eV_per_atom": -0.429, "energy_above_hull_meV_per_atom": 26, "cohesive_energy_eV_per_atom": 3.55, "band_gap_eV": 0.0, "states_at_fermi_level_per_eV_per_atom": 0.32, "unenhanced_sommerfeld_coefficient_mJ_per_K2_per_mol_of_atoms": 0.75, "density_g_per_cm3": 10.19, "volume_Å3_per_atom": 24.1, "magnetic_order": "none", "formation_energy_with_spin_orbit_eV_per_atom": -0.435, "band_gap_with_spin_orbit_eV": 0.0, "states_at_fermi_level_with_spin_orbit_per_eV_per_atom": 0.33, "dimensions_of_bonding": 3, "is_polar": false, "nearest_neighbours_Å": {"Au–Sn": 2.78, "Sr–Au": 3.33}, "neighbours": {"Sr": "6 Au (2 at 3.33 and 4 at 3.40 Å) and 10 Sn at 3.57 to 4.14 Å", "Au1": "7 Sn (4 at 2.86, 2 at 2.90 and 1 at 2.92 Å)", "Au2": "4 Sn (1 at 2.78, 1 at 2.85 and 2 at 2.89 Å), 3 Au (2 at 2.93 and 1 at 3.28 Å) and 3 Sr (1 at 3.33 and 2 at 3.40 Å)", "Sn1": "7 Au (2 at 2.85, 4 at 2.89 and 1 at 2.92 Å), 4 Sn at 3.80 Å and 4 Sr (2 at 3.88 and 2 at 3.94 Å)", "Sn2": "4 Au (1 at 2.78, 2 at 2.86 and 1 at 2.90 Å), 3 Sn (1 at 3.13 and 2 at 3.35 Å) and 3 Sr (2 at 3.57 and 1 at 4.14 Å) [2 more Sn at 3.80 Å]"}, "lowest_mixture_of_other_formulas": [{"formula": "SrAu2Sn2", "space_group": "P4/nmm", "share_of_atoms": 0.714, "formation_energy_eV_per_atom": -0.585, "structure_is_from": "the Materials Project"}, {"formula": "AuSn", "space_group": "P6_3/mmc", "share_of_atoms": 0.286, "formation_energy_eV_per_atom": -0.13, "structure_is_from": "the Materials Project"}], "energy_above_that_mixture_meV_per_atom": 26}, "notes_on_the_results": {"notes": ["No lower state came from starting with parallel spins."]}, "run_times": {"relaxation_and_ground_state": ["The learned potential PET-MAD, first guess at the structure, which DFT may not use (14 atoms): 11 s on 4 vCPUs (Intel Xeon).", "r²SCAN single point, 4 runs (14 atoms): from 19 s (96 k-points, spin-polarised, light settings) to 33 s (96 k-points, light settings) on 4 vCPUs, summing to 1.7 min.", "r²SCAN single point (14 atoms, 280 k-points): 13 s on 16 vCPUs (AMD EPYC).", "r²SCAN relaxation, 2 runs (14 atoms): 17 s (108 k-points, 7 steps) and 74 s (280 k-points, 6 steps) on 16 vCPUs (AMD EPYC).", "r²SCAN single point with band energies (14 atoms, 140 k-points, bands at 137 k-points): 26 s on 16 vCPUs (AMD EPYC).", "r²SCAN single point with density of states (14 atoms, 72 k-points, 576-point k-mesh for the density of states): 18 s on 16 vCPUs (AMD EPYC).", "r²SCAN+SOC single point with density of states (14 atoms, 72 k-points, 576-point k-mesh for the density of states): 58 s on 16 vCPUs (AMD EPYC).", "Together these used 62 vCPU-minutes."]}}